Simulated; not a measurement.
{"step": "H in the O vacancy → the vacancy + H on a nearby anion, in a cell of charge +1", "site": "a vacancy of O", "place": "1.1 Å into the amorphous Al₂O₃ from interface 2, bixbyite In₂O₃(001) over amorphous Al₂O₃", "stack": "amorphous Al₂O₃ on bixbyite In₂O₃(001)", "series": ["the reactions of one O vacancy (at O167, a vacancy of O) in a stack of amorphous Al₂O₃ on bixbyite In₂O₃(001), by the reagent", "the step H in the O vacancy → the vacancy + H on a nearby anion, in a cell of charge +1, at the O vacancy of amorphous Al₂O₃ in a stack of amorphous Al₂O₃ on bixbyite In₂O₃(001), by its depth at interface 2, bixbyite In₂O₃(001) over amorphous Al₂O₃"], "model": "The clean cell has 230 atoms and is 10.2 × 10.2 Å in the plane. It repeats 15 Å of bixbyite In₂O₃ and 12 Å of amorphous Al₂O₃, with no vacuum. The periodic stack has 15 Å of bixbyite In₂O₃(001), at its own lattice, and 12 Å of amorphous Al₂O₃, with two abrupt interfaces and no hydrogen. The glass was melted and quenched between the crystal's faces, with springs to keep the crystal whole, on the learned potential NEP89, and then annealed on the learned potential PET-MAD, while a restraint kept the layers from polarising along the normal. This one was chosen from 8 that r²SCAN relaxed, by their energies, gaps, built-in fields and odd coordinations. r²SCAN aged it by keeping whichever of 140 local disturbances lowered it, and relaxed its atoms and its period. It is one model of many possible local structures. The disorder of so small a cell leaves a built-in field of about 0.5 V/nm in the film, in HSE06, which shifts its levels with depth.", "method": "Plane-wave PAW DFT in our DFT code, with waves that fade out about a cutoff of 510 eV and end at 561, the one k-point (¼, ¼, ¼) and 0.01 eV of Gaussian smearing. A model of springs sketched routes for this step, with its possible partners and the sides from which they meet. A learned potential followed those, and proposed 4 routes. The meta-GGA r²SCAN took a single point at each one's top, and relaxed the ends of the lowest 3, with all atoms free in a fixed lattice. It ran a climbing-image nudged elastic band of five inner images on 1 of them. The screened hybrid HSE06 then relaxed that route's ends and band again. The values in the double range-separated hybrid HISS are single points on HSE06's structures. A charge's periodic images are removed by this study's own solution of Komsa and Pasquarello's model for layered dielectrics. A band edge is the bulk's in the same functional, lined up by the potential in its layer. Every functional's start, top and end were solved with a search for lower electronic states. This is one step at one site of one model, and another mechanism can be lower. The energies have no vibrations, tunnelling or temperature.", "known_errors": "Against 10 measured activation energies of H₂'s reaction with dangling bonds and of the H's loss, with zero-point terms, HSE06 was 0.35 eV off on average (16% of their size). That missed our marks, but beat predicting no change between like cases. The others' mean misses were: HISS 0.36 eV (17%), r²SCAN 0.39 eV (18%). At the Si and Ge of a channel, its barriers counted from H₂ in the gas were on average 0.33 eV too low (21%), and its energies to free an H atom 0.48 eV too high (18%). Some of the measured barriers count from H₂ dissolved in the oxide, which could move that first error by 0.1 eV (6%) either way. Those are all in Si, SiGe, SiC or SiO₂, and no other material's, passivant's or step's energy was checked. In 162 cases drawn at random, a wider search from another seed found a top over 0.1 eV lower in r²SCAN for 11, by up to 1.05 eV (65% of its barrier). In 124 cases, VASP's r²SCAN barrier on the same structures differed by 0.01 eV on average (0.9%).", "notes": ["In HSE06 and r²SCAN the program warned that an end may lie above its minimum, which would make the barrier from it too low.", "In HSE06 and r²SCAN the path passes a well of at least 0.61 eV, so it is more than one step, and only one of its tops was climbed.", "In HSE06 the path dips at least 0.05 eV under its start on that side of the top, so the barrier from that dip is higher.", "In r²SCAN another route's end, with the products placed otherwise, lies 0.37 eV under this one's, so the barrier from there is that much higher.", "The two paths differ in whether In7–O108 changes, so some of the functionals' spread may come from that."], "conventions": "The reaction energy is the end's less the start's. Each is this route's own local minimum, with the reactants or the products side by side, and their lowest form can lie well under it. Atoms keep their numbers in the clean stack, but for added ones and the site's own H, which follow those, and z runs across the layers. Each near atom is given in one periodic image, so a bond may cross the cell's edge. An IAO charge is an atom's charge in our DFT code's intrinsic atomic orbitals. This thin cell's gap is wider than the bulk's, so it can hold a carrier on atoms that it would leave in a thick layer.", "bonds_in_HSE06": {"broken": ["In7–O108", "Al149–H231"], "formed": ["In8–O207", "O109–H231", "Al137–O220"]}, "barrier_eV": {"HSE06": 1.63, "HISS": 1.95, "r²SCAN": 1.73}, "reverse_barrier_eV": {"HSE06": 0.89, "HISS": 0.94, "r²SCAN": 0.89}, "reaction_energy_eV": {"HSE06": 0.74, "HISS": 1.0, "r²SCAN": 0.84}, "agreement_of_the_functionals": {"spread_of_the_barrier": "0.32 eV, or 20% of HSE06's barrier", "all_give_the_reaction_energy_one_sign": true}, "paths": {"HSE06": {"distance_along_it_angstrom": [0.0, 1.56, 3.62, 4.89, 6.11, 8.4, 9.91], "uncorrected_energy_eV": [0.0, 0.56, 0.05, 0.24, -0.05, 1.63, 0.74], "lengths_angstrom": {"In7–O108": [2.27, 2.27, 2.27, 2.34, 2.19, 2.46, 2.64], "In8–O207": [2.78, 2.22, 2.36, 2.31, 2.7, 2.33, 2.34], "O109–H231": [3.28, 3.19, 2.74, 2.43, 1.64, 1.61, 0.97], "Al137–O220": [2.67, 2.64, 2.46, 2.23, 2.25, 2.41, 2.28], "Al139–H231": [2.7, 2.77, 3.05, 2.68, 2.06, 2.0, 2.29], "Al149–H231": [1.72, 2.44, 2.48, 2.32, 2.42, 2.53, 3.41], "O212–H231": [2.4, 2.24, 2.03, 1.47, 1.01, 1.0, 2.27]}}, "r²SCAN": {"distance_along_it_angstrom": [0.0, 1.55, 3.54, 4.64, 5.92, 7.99, 9.51], "uncorrected_energy_eV": [0.0, 0.6, 0.09, 0.05, -0.01, 1.73, 0.84], "lengths_angstrom": {"In8–O207": [2.69, 2.24, 2.33, 2.32, 2.57, 2.33, 2.36], "O109–H231": [3.24, 3.18, 2.68, 2.43, 1.66, 1.59, 0.98], "Al137–O220": [2.53, 2.5, 2.27, 2.17, 2.18, 2.3, 2.21], "Al139–H231": [2.68, 2.77, 3.0, 2.76, 2.06, 2.0, 2.3], "Al149–H231": [1.73, 2.38, 2.46, 2.35, 2.43, 2.56, 3.43], "O212–H231": [2.4, 2.25, 1.98, 1.64, 1.01, 1.01, 2.26]}}}, "hydrogen's_vibrations_in_r²SCAN": {"moving_atoms_with_all_others_held": ["H231"], "harmonic_modes_per_cm": {"start": [735, 910, 1507], "top": [978, 1168, 2796], "end": [755, 923, 3343]}, "note": "The top's unstable mode needs atoms that are held here, so it isn't among these, and the top's zero-point term keeps a mode too many.", "zero_point_energy_to_add_eV": {"barrier": {"H": 0.111, "D": 0.079}, "reverse_barrier": {"H": -0.005, "D": -0.003}, "reaction_energy": {"H": 0.116, "D": 0.082}}}, "rates": {"about": "Estimates as (kT/h) exp(−barrier/kT), with any zero-point term above, and with no entropy or tunnelling. They are for atoms that already lie as at that end, so the supply of a reactant isn't in them. A barrier under 0.15 eV has none, nor has a path with no top between its ends, or an end that is held or that lies over a dip. The isotope ratio is from the harmonic partition functions of the modes above. An error of 0.1 eV is a factor of 18 at 125 °C, and of 6 at 400 °C.", "forward at 125 °C": {"log10_per_second": {"HSE06": -9.1, "HISS": -13.2, "r²SCAN": -10.4}, "spread_in_decades": 4.1, "rate_over_that_with_D_for_every_moving_H": 0.4}, "forward at 400 °C": {"log10_per_second": {"HSE06": 0.1, "HISS": -2.3, "r²SCAN": -0.6}, "spread_in_decades": 2.4, "rate_over_that_with_D_for_every_moving_H": 0.7}, "reverse at 125 °C": {"log10_per_second": {"HSE06": 1.7, "HISS": 1.1, "r²SCAN": 1.7}, "spread_in_decades": 0.6, "rate_over_that_with_D_for_every_moving_H": 1.1}, "reverse at 400 °C": {"log10_per_second": {"HSE06": 6.5, "HISS": 6.1, "r²SCAN": 6.5}, "spread_in_decades": 0.4, "rate_over_that_with_D_for_every_moving_H": 1.1}}, "electrons_in_HSE06": {"gap of bixbyite In₂O₃, eV": 2.6, "start": {"iao_charges": {"H231": -0.25, "Al149": 1.21, "Al123": 1.22, "Al139": 1.28, "In7": 1.27, "O212": -0.88}}, "top": {"iao_charges": {"H231": 0.37, "Al149": 1.17, "Al123": 1.23, "Al139": 1.28, "In7": 0.8, "O212": -0.74}, "localised orbitals over the valence edge of bixbyite In₂O₃": [{"eV": 2.24, "spin": "both", "filling": 1.0, "largest_shares": {"In7": 0.28, "Al149": 0.12, "O185": 0.06, "O89": 0.06}}]}, "end": {"iao_charges": {"H231": 0.36, "Al149": 1.25, "Al123": 1.24, "Al139": 1.29, "In7": 0.73, "O212": -0.88}, "localised orbitals over the valence edge of bixbyite In₂O₃": [{"eV": 2.3, "spin": "both", "filling": 1.0, "largest_shares": {"In7": 0.29, "H231": 0.08, "O89": 0.08, "Al149": 0.06}}]}}, "ends_in_HSE06": {"start": [{"atom": "H231", "bonds_angstrom": {"Al149": 1.718}}, {"atom": "Al149", "bonds_angstrom": {"H231": 1.718, "O187": 1.745, "O192": 1.859, "O212": 1.918, "O186": 1.945}}, {"atom": "Al123", "bonds_angstrom": {"O111": 1.82, "O228": 1.847, "O189": 1.891, "O207": 1.902, "O179": 1.994}}, {"atom": "Al139", "bonds_angstrom": {"O109": 1.822, "O175": 1.838, "O212": 1.846, "O179": 1.871, "O204": 1.933}}, {"atom": "In7", "bonds_angstrom": {"O89": 2.124, "O207": 2.136, "O96": 2.145, "O185": 2.154, "O108": 2.265}}, {"atom": "O212", "bonds_angstrom": {"Al152": 1.818, "Al139": 1.846, "Al149": 1.918}, "bond_angles_degrees": [114.4, 115.8, 122.6]}], "end": [{"atom": "H231", "bonds_angstrom": {"O109": 0.974}}, {"atom": "Al149", "bonds_angstrom": {"O187": 1.742, "O192": 1.809, "O212": 1.844, "O186": 1.864}, "bond_angles_degrees": [83.8, 91.9, 96.0, 109.0, 112.2, 138.8]}, {"atom": "Al123", "bonds_angstrom": {"O111": 1.801, "O189": 1.832, "O228": 1.87, "O207": 1.91, "O179": 2.015}}, {"atom": "Al139", "bonds_angstrom": {"O175": 1.811, "O212": 1.816, "O179": 1.842, "O204": 1.856, "O109": 1.91}}, {"atom": "In7", "bonds_angstrom": {"O185": 2.23, "O96": 2.292, "O89": 2.337, "O207": 2.493}, "bond_angles_degrees": [81.7, 85.7, 89.7, 101.3, 108.9, 147.8]}, {"atom": "O212", "bonds_angstrom": {"Al139": 1.816, "Al149": 1.844, "Al152": 1.901}, "bond_angles_degrees": [106.2, 121.4, 126.3]}]}, "near_atoms_in_HSE06_angstrom": {"start": {"H231": [-0.07, 2.1, -1.0], "O212": [0.67, -0.17, -0.86], "O109": [-1.55, -0.49, 0.39], "Al139": [-1.1, -0.37, -1.37], "Al149": [1.47, 1.48, -1.41], "In3": [1.86, 0.56, 1.54], "Al152": [1.79, -1.59, -0.68], "O107": [0.7, -0.82, 2.53], "In5": [-0.75, -2.08, 1.52], "O211": [0.72, -2.88, 0.13], "In7": [-0.87, 2.96, 1.37], "O220": [2.96, -0.91, 0.49], "O192": [2.62, 1.84, 0.01], "O179": [-2.42, 0.86, -1.87], "O175": [-1.8, -2.04, -1.66], "O187": [2.72, 0.47, -2.09], "O204": [-0.66, -0.58, -3.24], "In6": [-3.34, 0.03, 1.34], "O108": [-2.28, 1.55, 2.44], "Al123": [-1.74, 2.73, -1.85], "O168": [2.68, -2.16, -2.09], "O207": [-2.43, 2.93, -0.09], "Al137": [4.11, 0.94, -1.05], "O186": [1.8, 2.82, -2.78], "O228": [-1.04, 2.35, -3.52], "Al157": [-1.59, -2.2, -3.46], "O185": [0.37, 4.57, 0.66], "O111": [-0.9, 4.34, -1.67], "Al132": [-3.61, 0.05, -2.97], "In8": [-3.32, 5.05, 1.48]}, "top, those over 0.1 Å from the start": {"H231": [0.0, 0.0, 0.0], "O212": [0.57, -0.08, -0.82], "Al139": [-1.27, -0.4, -1.5], "Al149": [1.5, 1.59, -1.28], "In3": [1.97, 0.59, 1.69], "Al152": [2.0, -1.77, -0.56], "O107": [0.77, -0.89, 2.47], "In7": [-0.58, 2.74, 1.1], "O220": [3.08, -0.82, 0.47], "O179": [-2.56, 0.86, -1.86], "O175": [-1.93, -2.05, -1.73], "O187": [2.61, 0.45, -2.02], "O204": [-0.76, -0.58, -3.26], "O108": [-2.22, 1.46, 2.42], "Al123": [-1.95, 2.81, -1.84], "O207": [-2.67, 3.11, -0.09], "Al137": [4.04, 0.86, -0.98], "O186": [1.69, 2.84, -2.69], "O228": [-1.14, 2.33, -3.45], "Al157": [-1.71, -2.22, -3.52], "O185": [0.53, 4.63, 0.57], "Al132": [-3.75, 0.04, -2.99], "In8": [-3.17, 4.84, 1.39]}, "end, those over 0.1 Å from the start": {"H231": [-0.98, 0.38, 0.65], "O212": [0.53, 0.02, -0.99], "O109": [-1.53, -0.36, 0.35], "Al139": [-1.17, -0.3, -1.53], "In3": [1.88, 0.63, 1.64], "Al152": [1.78, -1.4, -0.77], "In5": [-0.72, -2.18, 1.55], "O211": [0.69, -2.69, 0.04], "In7": [-0.53, 2.86, 1.15], "O220": [3.03, -0.76, 0.39], "O179": [-2.53, 0.9, -1.86], "O175": [-1.9, -1.95, -1.68], "O187": [2.67, 0.38, -2.02], "O204": [-0.79, -0.53, -3.33], "In6": [-3.43, 0.05, 1.42], "O108": [-2.3, 1.42, 2.48], "Al123": [-1.95, 2.83, -1.84], "O207": [-2.67, 3.1, -0.1], "Al137": [4.05, 0.79, -0.94], "O186": [1.71, 2.79, -2.71], "O228": [-1.11, 2.33, -3.44], "Al157": [-1.69, -2.2, -3.49], "O185": [0.54, 4.73, 0.55], "In8": [-3.19, 4.84, 1.38]}}, "run_times": ["r²SCAN relaxation in our DFT code (230 atoms): 73 s on 16 vCPUs (AMD EPYC).", "r²SCAN single point with a search for lower states in our DFT code, 4 runs (230 atoms): 100 to 319 s each on 16 vCPUs (AMD EPYC, Intel Xeon).", "sketches of the reaction's routes from a model of springs: 6 s on 2 vCPUs (AMD EPYC).", "searches for saddles and their ends with a learned potential, and not DFT (230 atoms): 47 s on one shared H100.", "r²SCAN single point in our DFT code, 4 runs (230 atoms): 29 to 55 s each on 16 vCPUs (AMD EPYC, Intel Xeon).", "r²SCAN relaxation of a reaction's end in our DFT code, 6 runs (230 atoms): 66 to 370 s each on 16 vCPUs (AMD EPYC, Intel Xeon).", "r²SCAN elastic band in our DFT code (230 atoms): 1,269 s on 16 vCPUs (Intel Xeon).", "HSE06 relaxation in our DFT code (230 atoms): 186 s on 16 vCPUs (AMD EPYC).", "HSE06 single point with a search for lower states in our DFT code (230 atoms): 371 s on 32 vCPUs (AMD EPYC).", "HSE06 relaxation of a reaction's end in our DFT code, 2 runs (230 atoms): 17 to 19 s each on one H200.", "HSE06 elastic band in our DFT code (230 atoms): 131 s on one H200.", "HSE06 single point with a search for lower states in our DFT code, 3 runs (230 atoms): 27 to 29 s each on one H200.", "HISS single point with a search for lower states in our DFT code, 3 runs (230 atoms): 42 to 44 s each on one H200.", "HISS single point with a search for lower states in our DFT code (230 atoms): 462 s on 32 vCPUs (AMD EPYC).", "r²SCAN displacements of hydrogen in our DFT code, 3 runs (230 atoms): 108 to 244 s each on 16 vCPUs (AMD EPYC, Intel Xeon)."]}